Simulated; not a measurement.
{"formula": "LiTlS", "space_group": "P4/nmm", "property": "point defect", "of": {"defect": "Tl vacancy"}, "method": {"name": "HSE06 supercell at one k-point, with the atoms held where r²SCAN+rVV10 left them after a search in PBEsol, and corrected for its size", "program": "VASP 6.6.1, with our DFT code for the band gap and the permittivities, and pydefect 0.10.1 for the correction"}, "notes": ["Charges from +1 to −1 were calculated, in a supercell of 48 atoms whose images lie 11.1 Å apart. There, at one mean-value k-point, away from Γ, VASP relaxed five defect structures with PBEsol, and then, with r²SCAN+rVV10, the best at each charge that the defect held. A relaxation stops, often at its first step in the second functional, once it is predicted to gain under 4 meV more in the first or 8 meV in the second, and that gain is counted. One that runs out of steps may have up to 50 meV left. The size correction (after Kumagai and Oba) uses a static permittivity of 12 to 83 by axis.", "A shallow level's depth isn't the hybrid's own, since the model takes its mass and permittivity from the study in r²SCAN.", "The remaining notes are on the crystal's structure and ground state.", "The gap in r²SCAN+rVV10 is typically 20 to 30% too narrow, by our tests.", "With spin–orbit coupling a gap in r²SCAN+rVV10 is usually too narrow, so it needn't be nearer the real one than the gap without."], "caution": "Some of these results are doubtful; see the notes after them.", "structure": {"origin_choice": 2, "cell": {"a": 3.919, "c": 8.35}, "sites": [["Li", "2a", 0.75, 0.25, 0], ["Tl", "2c", 0.25, 0.25, 0.3427], ["S", "2c", 0.25, 0.25, 0.8288]], "relaxed_in": "r²SCAN+rVV10", "starting_structure": "a calculated one, made by putting other elements into a structure from the Materials Project or the Crystallography Open Database and relaxing it with the learned potential PET-OMat"}, "values": {"host_band_gap_eV": 1.51, "stable_charges": [0, -1], "transition_levels": [{"charges": "0/-1", "above_valence_band_eV": 0.0, "below_conduction_band_eV": 1.51, "kind": "shallow acceptor"}]}, "ground_state": {"method": "r²SCAN+rVV10", "program": "our DFT code", "energy_above_hull_meV_per_atom": 34, "magnetic_order": "none"}, "notes_on_the_results": {"notes": ["VASP then ran HSE06 on two of the defect's structures and on the perfect cell, with the atoms held. Those are the states that were stable in r²SCAN or might become so, and the hybrid hasn't tested any other charge. The valence-band top is the perfect cell's highest level, moved by r²SCAN's step from its k-point to the true top, and the gap of 1.5 eV is HSE06's by our DFT code. These values leave out spin–orbit coupling, which narrows the ground state's gap by 0.15 eV.", "As the Fermi level rises through the gap, the defect's charge goes from 0 to −1. (0/−1) is shallow: no deeper state of its hole was found, and a hydrogen-like model with a calculated band mass of 0.81 free-electron masses binds it by under 0.01 eV. No positive state was found to be stable in the gap.", "Counting from the valence-band top, the study from r²SCAN+rVV10's energies, in the same gap, has (0/−1) shallow, under 0.01 eV from the valence-band top by a hydrogen-like model.", "At a charge of −1, its 4 nearest S (at first 3.12 Å away) move about 0.05 Å outwards, and its 4 nearest Li (at first 3.47 Å away) move about 0.1 Å inwards.", "In HSE06 some of the charge is in a band at a charge of 0, so that state is left out.", "These further numbers aren't settled. A state at a charge of 0 isn't counted, since some of the charge is in a band. If it is counted, then by HSE06's own states, at 0 and −1, (0/−1) lies 0.03 eV inside the valence band. The energy of so spread a hole depends on the cell. At its one k-point, the perfect crystal's highest filled level lies 0.21 eV below the valence-band top, and the hole gains up to 0.13 eV by exchange with itself."], "on_the_method": {"known_error": "This sort of defect wasn't checked systematically, but donors' levels deeper than 0.1 eV were 0.3 eV from measured ones on average, and anion vacancies' 0.5 eV."}}, "run_times": {"this_property": ["Our DFT code, r²SCAN single point, 2 runs (6 atoms): 5 s (64 k-points) and 7 s (294 k-points) on 4 vCPUs (Intel Xeon).", "Our DFT code, r²SCAN single point with band energies, 4 runs (6 atoms): from 5 s (64 k-points, bands at 20 k-points) to 8 s (64 k-points, bands at 64 k-points) on 4 vCPUs (Intel Xeon), summing to 24 s.", "Our DFT code, HSE06 single point with band energies (6 atoms, 128 k-points, bands at 4 k-points): 35 s on 16 vCPUs (Intel Xeon).", "Our DFT code, r²SCAN DFPT Γ-point phonons, permittivity and Born charges with their ground state (6 atoms, 128 k-points, further k-points of its own for the field's response): 31 s on 16 vCPUs (Intel Xeon).", "Our DFT code, r²SCAN DFPT Γ-point phonons with their ground state (6 atoms, 432 k-points): 33 s on 16 vCPUs (Intel Xeon).", "pydefect, finite-size charge corrections, 8 runs: 2 to 4 s each on 4 vCPUs (AMD EPYC), summing to 22 s.", "Its runs, timed or not, include those on the perfect crystal, and the semilocal search for the defect's structures."]}}